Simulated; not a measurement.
{"material": "amorphous La₀.₇Hf₀.₃O₁.₄₁N₀.₁₆ on 4H-SiC", "family": "amorphous insulators on GaN and silicon carbide", "design": {"channel": "4H-SiC", "host": "La", "guest": "Hf", "share": 0.3, "nitrogen": 0.1}, "what": "one cell of amorphous La₀.₇Hf₀.₃O₁.₄₁N₀.₁₆", "formula": "Hf11La26N6O52", "method": "Quenched from the melt with the learned potential PET-MAD, which also gave the vibrations, and relaxed with its cell in r²SCAN (our DFT code). The gap with vibrations is from one snapshot, so its difference from the gap at rest is noisy. A gap is at Γ. It passes over one filled level for every 20 anions, and up to as many empty ones that are spread over fewer than ten atoms. The optical permittivity is from r²SCAN in VASP.", "check_against_measurements": {"summary": "Barriers for holes were compared with 18 photoemission values from three groups, mostly of simple oxides on GaN. A change of insulator within one group's values was 0.63 eV off, against 1.03 eV for predicting no change, but among the metal oxides alone it was hardly better than predicting no change. Barriers for electrons failed the same check (1.6 eV off, no better than no change), and oxynitrides, the interface's own dipole and the other properties are unchecked.", "properties": {"barrier for holes": {"bar": "missed, with an error in a change of 0.63 eV, where 0.5 was allowed and predicting no change gives 1.03", "least_change_taken_as_resolved": "0.65 eV"}}, "failed": {"barrier for electrons": "an error in a change of 1.63 eV, against a bar of 0.50 and 1.60 for predicting no change"}}, "known_limit": "Against 12 measured cases on GaN and SiC, ten of this method's conduction edges were within about 0.8 eV, as often high as low. MgO's was about 3 eV too low, and that of an oxide of Al and Ti 1.5 eV too high. So a change in the barrier for electrons between insulators was no better than predicting none.", "caveats": ["By our own rule, a cell is partly crystallised if its cations' strongest Bragg peak is over half a perfect crystal's. Glassy ones have 0.15 to 0.4 of it, and some lie between.", "The hybrid's gaps of these glasses can miss those of real films by about 2 eV either way. Silica's is 9.9 eV against a measured 8.9 (Afanas'ev and Stesmans, 2000), and MgO's barriers on GaN are 2.3 eV for holes and 0.1 for electrons, against a measured 1.2 and 2.8 (Supardan and colleagues, 2019)."], "quench_ps": 13.8, "partly_crystallised": false, "density_g_cm3": 6.834, "optical_permittivity_zz": 4.374, "gap_ev": {"r2scan": 3.338, "hse06": 4.171, "dielectric_dependent_pbe0": 4.736, "dielectric_dependent_pbe0_with_vibrations": 4.435}, "cations": {"Hf": {"anions_around": 5.818, "median_bond_angstrom": 2.102}, "La": {"anions_around": 6.423, "median_bond_angstrom": 2.47}}, "largest_force_left_ev_angstrom": 0.039, "structure_from_learned_potential": {"lattice_angstrom": [[11.614, 0.0, 0.0], [0.0, 11.614, 0.0], [0.0, 0.0, 11.614]], "sites_fractional": [["O", 0.193, 0.9347, 0.699], ["Hf", 0.7949, 0.9874, 0.1296], ["La", 0.5095, 0.85, 0.1854], ["O", 0.5099, 0.556, 0.8941], ["La", 0.4682, 0.3666, 0.2363], ["La", 0.2497, 0.5606, 0.4212], ["O", 0.6361, 0.2671, 0.365], ["O", 0.1186, 0.5171, 0.0081], ["Hf", 0.2358, 0.8358, 0.3089], ["O", 0.9074, 0.1953, 0.4103], ["La", 0.4387, 0.5474, 0.6972], ["La", 0.0185, 0.3155, 0.5169], ["La", 0.9422, 0.5693, 0.3985], ["O", 0.2827, 0.6169, 0.8196], ["O", 0.41, 0.7589, 0.0245], ["La", 0.3264, 0.5675, 0.0122], ["O", 0.6612, 0.6701, 0.5029], ["Hf", 0.2853, 0.2934, 0.6509], ["La", 0.1174, 0.5542, 0.7457], ["O", 0.4176, 0.676, 0.5418], ["O", 0.2975, 0.4734, 0.234], ["O", 0.8616, 0.6664, 0.2499], ["N", 0.185, 0.1871, 0.1263], ["O", 0.2639, 0.4589, 0.6067], ["Hf", 0.7708, 0.6192, 0.6365], ["N", 0.1599, 0.9364, 0.1846], ["La", 0.1273, 0.3848, 0.1704], ["La", 0.0236, 0.0379, 0.3447], ["Hf", 0.0623, 0.0756, 0.0542], ["O", 0.8806, 0.7081, 0.5359], ["O", 0.6691, 0.2635, 0.606], ["La", 0.8217, 0.0906, 0.5771], ["O", 0.8987, 0.8968, 0.2496], ["Hf", 0.5189, 0.664, 0.3924], ["Hf", 0.664, 0.4045, 0.4703], ["O", 0.9812, 0.1768, 0.9425], ["La", 0.5586, 0.8415, 0.6141], ["O", 0.5171, 0.4818, 0.4168], ["N", 0.5976, 0.6675, 0.2238], ["La", 0.7684, 0.829, 0.3907], ["O", 0.8329, 0.4508, 0.5377], ["O", 0.4758, 0.8263, 0.7941], ["O", 0.7335, 0.1419, 0.0793], ["O", 0.648, 0.4879, 0.6497], ["La", 0.9085, 0.4714, 0.9581], ["La", 0.5952, 0.7295, 0.9286], ["O", 0.1745, 0.0408, 0.9222], ["O", 0.1142, 0.704, 0.3008], ["N", 0.7725, 0.3468, 0.8769], ["O", 0.3483, 0.1354, 0.7445], ["O", 0.091, 0.4368, 0.3669], ["La", 0.2958, 0.0303, 0.5623], ["O", 0.6712, 0.9749, 0.2511], ["La", 0.7994, 0.2728, 0.2246], ["La", 0.3094, 0.8869, 0.8836], ["O", 0.7126, 0.888, 0.0107], ["O", 0.3632, 0.7132, 0.3069], ["O", 0.6467, 0.4131, 0.128], ["O", 0.1051, 0.6265, 0.5529], ["N", 0.1627, 0.1873, 0.5723], ["O", 0.4413, 0.3444, 0.7491], ["O", 0.6913, 0.9668, 0.5095], ["O", 0.397, 0.3691, 0.0327], ["Hf", 0.5167, 0.1907, 0.6839], ["La", 0.0026, 0.7665, 0.1477], ["O", 0.3693, 0.9608, 0.3106], ["Hf", 0.7944, 0.3686, 0.7056], ["Hf", 0.7286, 0.5649, 0.1814], ["La", 0.5459, 0.0798, 0.391], ["N", 0.9139, 0.246, 0.6822], ["La", 0.5791, 0.3715, 0.9326], ["O", 0.1721, 0.9075, 0.4476], ["O", 0.3851, 0.0212, 0.0393], ["O", 0.7568, 0.4674, 0.3326], ["La", 0.7873, 0.1455, 0.8877], ["O", 0.9464, 0.9288, 0.0232], ["O", 0.7849, 0.6179, 0.019], ["La", 0.0743, 0.1216, 0.7625], ["O", 0.5016, 0.0337, 0.6001], ["O", 0.4242, 0.1756, 0.2521], ["O", 0.934, 0.1091, 0.178], ["O", 0.89, 0.9956, 0.7538], ["O", 0.5476, 0.8367, 0.3958], ["O", 0.5878, 0.1747, 0.8397], ["Hf", 0.3055, 0.0682, 0.179], ["O", 0.4115, 0.2319, 0.5395], ["O", 0.9178, 0.4141, 0.1498], ["La", 0.3146, 0.2115, 0.9307], ["O", 0.0252, 0.7335, 0.7887], ["O", 0.7113, 0.7404, 0.7455], ["La", 0.0525, 0.8185, 0.5971], ["O", 0.9312, 0.9459, 0.488], ["O", 0.8793, 0.526, 0.748], ["La", 0.8724, 0.8329, 0.8582], ["O", 0.1888, 0.3056, 0.8002]]}, "structure_after_r2scan": {"lattice_angstrom": [[11.606, 0.06, -0.209], [0.06, 11.478, -0.214], [-0.209, -0.214, 11.848]], "sites_fractional": [["O", 0.1886, 0.9391, 0.6944], ["Hf", 0.8022, 0.979, 0.1156], ["La", 0.4949, 0.8594, 0.1879], ["O", 0.5061, 0.5638, 0.8951], ["La", 0.4645, 0.3683, 0.227], ["La", 0.2528, 0.5591, 0.4176], ["O", 0.6478, 0.276, 0.3864], ["O", 0.1067, 0.5557, 0.0363], ["Hf", 0.2369, 0.8405, 0.3181], ["O", 0.9106, 0.1959, 0.4056], ["La", 0.4367, 0.5615, 0.6992], ["La", 0.0231, 0.318, 0.5161], ["La", 0.9439, 0.5749, 0.3966], ["O", 0.2737, 0.6187, 0.8244], ["O", 0.4062, 0.7632, 0.017], ["La", 0.3254, 0.5721, 0.0153], ["O", 0.6659, 0.6393, 0.4846], ["Hf", 0.287, 0.3024, 0.6607], ["La", 0.1122, 0.5482, 0.7326], ["O", 0.4204, 0.6777, 0.53], ["O", 0.2949, 0.4776, 0.227], ["O", 0.8644, 0.6621, 0.2398], ["N", 0.1899, 0.1862, 0.1232], ["O", 0.2726, 0.4649, 0.6012], ["Hf", 0.7738, 0.6159, 0.6324], ["N", 0.1647, 0.9376, 0.1945], ["La", 0.1244, 0.3873, 0.1672], ["La", 0.0168, 0.033, 0.3405], ["Hf", 0.0729, 0.0617, 0.0524], ["O", 0.8753, 0.7121, 0.5438], ["O", 0.6792, 0.2185, 0.6698], ["La", 0.8287, 0.0892, 0.5764], ["O", 0.8978, 0.8922, 0.2413], ["Hf", 0.5154, 0.6646, 0.3779], ["Hf", 0.6672, 0.4376, 0.4555], ["O", 0.9819, 0.1561, 0.9391], ["La", 0.5586, 0.8368, 0.6072], ["O", 0.5061, 0.4835, 0.3956], ["N", 0.5956, 0.6697, 0.2194], ["La", 0.7623, 0.8352, 0.3746], ["O", 0.8386, 0.4551, 0.537], ["O", 0.4553, 0.7866, 0.769], ["O", 0.7412, 0.1384, 0.074], ["O", 0.6507, 0.4758, 0.6365], ["La", 0.9058, 0.4776, 0.9584], ["La", 0.5881, 0.7419, 0.9204], ["O", 0.1871, 0.0227, 0.9271], ["O", 0.1177, 0.7052, 0.313], ["N", 0.7755, 0.3457, 0.8724], ["O", 0.3323, 0.1508, 0.7571], ["O", 0.0897, 0.435, 0.3597], ["La", 0.294, 0.0325, 0.5663], ["O", 0.6736, 0.9523, 0.2215], ["La", 0.8025, 0.2706, 0.2239], ["La", 0.265, 0.8347, 0.845], ["O", 0.7323, 0.901, 0.9712], ["O", 0.3623, 0.7173, 0.2961], ["O", 0.6444, 0.4066, 0.1315], ["O", 0.1005, 0.6214, 0.547], ["N", 0.1696, 0.192, 0.5698], ["O", 0.4483, 0.3547, 0.7464], ["O", 0.6831, 0.9849, 0.4979], ["O", 0.3991, 0.3669, 0.0275], ["Hf", 0.5133, 0.1858, 0.7115], ["La", 0.0148, 0.75, 0.1466], ["O", 0.3644, 0.9709, 0.3411], ["Hf", 0.7931, 0.3625, 0.705], ["Hf", 0.7247, 0.5659, 0.1754], ["La", 0.5362, 0.1092, 0.4258], ["N", 0.9241, 0.2527, 0.6759], ["La", 0.5823, 0.3852, 0.9362], ["O", 0.1654, 0.9108, 0.4525], ["O", 0.405, 0.0362, 0.0947], ["O", 0.7641, 0.473, 0.3239], ["La", 0.7821, 0.1431, 0.885], ["O", 0.9625, 0.908, 0.0215], ["O", 0.761, 0.606, 0.0122], ["La", 0.0846, 0.1355, 0.7699], ["O", 0.4983, 0.0228, 0.6344], ["O", 0.4051, 0.1974, 0.293], ["O", 0.9406, 0.1019, 0.1694], ["O", 0.9016, 0.9907, 0.7437], ["O", 0.5523, 0.8335, 0.3987], ["O", 0.5526, 0.1769, 0.8782], ["Hf", 0.3009, 0.0811, 0.2118], ["O", 0.421, 0.219, 0.5572], ["O", 0.9157, 0.4053, 0.1393], ["La", 0.3494, 0.1725, 0.9547], ["O", 0.0612, 0.7494, 0.7851], ["O", 0.7066, 0.7399, 0.7371], ["La", 0.0488, 0.8228, 0.5879], ["O", 0.923, 0.9393, 0.4763], ["O", 0.8793, 0.5344, 0.7522], ["La", 0.8865, 0.8316, 0.8463], ["O", 0.1689, 0.3432, 0.7775]]}, "run_times": ["r²SCAN and HSE06 on the channel's crystal in our DFT code (8 atoms): 8 s on 16 vCPUs (Intel Xeon).", "melt, quench and vibrations of the glass with PET-MAD, 6 runs (95 atoms): 1,809 to 1,897 s each on 4 vCPUs (AMD EPYC).", "r²SCAN relaxation of the glass in our DFT code, 6 runs (95 atoms): 233 to 1,600 s each on 16 vCPUs (AMD EPYC, Intel Xeon).", "levels of the glass in our DFT code, once with HSE06 and twice with dielectric-dependent PBE0, 6 runs (95 atoms): 340 to 609 s each on 16 vCPUs (AMD EPYC, Intel Xeon).", "melt and quench of the insulator on the channel with PET-MAD, 10 runs (267 atoms): 984 to 2,404 s each on 16 vCPUs (AMD EPYC).", "r²SCAN relaxation of the stack in our DFT code, 10 runs (363 atoms): 242 to 751 s each on 16 vCPUs (AMD EPYC, Intel Xeon)."]}